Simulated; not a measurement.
{"formula": "Tl2UV2S6", "space_group": "C2/m", "property": "magnetic ground state among collinear orders", "method": {"name": "r²SCAN", "program": "dft", "known_error": "On compounds of Ce, Yb and the actinides in our tests, it told rightly whether a magnet has a net moment or is an antiferromagnet in 29 of 41, and gave moments to 30 of 43 that have no magnetic order. Its competing phases and elements may have used any of our builds. Put on one zero, their energies agreed within 0.13 meV per atom in nine of ten, but about one magnetic run in fifty ended in another state."}, "notes": ["The moments are spins alone, and a site's is that within a sphere whose radius is about 0.4 of its atom's shortest bond.", "A label such as S1 counts that element's sites, in the structure's order.", "The values with spin–orbit coupling rest on a further run, with no atom moved and the spins started along c. All the others leave it out. A small change in an actinide's spin doesn't show that the coupling matters little.", "A partly filled 5f shell has several states in r²SCAN, and a calculation can end in one that is up to 0.1 eV per atom above the lowest, with another gap and another ranking of the magnetic orders.", "The moments on uranium are the spins alone, without the orbital moment, which opposes the spin and is usually as large or larger. The real moments on uranium, and their order, may be quite different, or they may vanish.", "r²SCAN puts the filled 5f levels of uranium too high and the empty ones too low, so the real gap may be much wider than r²SCAN's."], "caution": "Some of these results are doubtful; see the notes after them.", "structure": {"cell": {"a": 6.388, "b": 10.826, "c": 7.868, "beta": 104.22}, "sites": [["Tl", "4g", 0, 0.1684, 0], ["U", "2c", 0, 0, 0.5], ["V", "4h", 0, 0.3437, 0.5], ["S", "4i", 0.2934, 0, 0.307], ["S", "8j", 0.2301, 0.1781, 0.6805]], "relaxed_in": "r²SCAN", "starting_structure": "a calculated one from the Alexandria database"}, "values": {"magnetic_order": "ferromagnetic", "kind_of_order_is_decided_in_this_method": false, "net_moment_μB_per_formula_unit": 6.0, "magnetisation_T": 0.27, "site_moments_μB": {"U": 1.63, "V": 1.91, "S1": -0.08, "S2": -0.08}, "with_spin_orbit": {"sizes_of_spin_moments_μB": {"U": 1.49, "V": 1.91}, "net_spin_moment_μB_per_formula_unit": 5.91}, "without_it_on_the_same_k_points": {"sizes_of_spin_moments_μB": {"U": 1.63, "V": 1.91}, "net_spin_moment_μB_per_formula_unit": 6.0}, "list_of_orders": [{"order": "parallel spins", "energy_meV_per_magnetic_atom": 0}, {"order": "spins opposed in none of the V–V pairs at 3.38 Å, none of the U–V pairs at 3.61 Å, none at 3.72 Å and half of the U–U pairs at 7.87 Å", "energy_meV_per_magnetic_atom": 0.4}, {"order": "spins opposed in none of the V–V pairs at 3.38 Å, none of the U–V pairs at 3.61 Å, none at 3.72 Å and all of the U–U pairs at 7.87 Å", "energy_meV_per_magnetic_atom": 0.7}, {"order": "spins opposed in all of the V–V pairs at 3.38 Å, half of the U–V pairs at 3.61 Å, half at 3.72 Å and none of the U–U pairs at 7.87 Å", "energy_meV_per_magnetic_atom": 99}, {"order": "U opposed to V (spins opposed in none of the V–V pairs at 3.38 Å, all of the U–V pairs at 3.61 Å, all at 3.72 Å and none of the U–U pairs at 7.87 Å) (0.7 μB on U)", "energy_meV_per_magnetic_atom": 100}]}, "ground_state": {"method": "r²SCAN", "program": "dft", "energy_above_hull_meV_per_atom": 0}, "notes_on_the_results": {"notes": ["By their coarse meshes of k-points, the list's energies can be several meV off.", "The magnetic order is undecided, since the lowest states are too close to rank with confidence. One of them has opposed spins and no net moment, and the values are for another.", "This is the lowest state found from 16 collinear starts. The list's distances and energies, per U or V atom, are from rougher runs with fewer k-points, on the structure relaxed from parallel spins. With the full k-points, and relaxed only where that promised a gain, the best other state of short period (spins opposed in none of the V–V pairs at 3.38 Å, none of U–V at 3.61 Å, none at 3.72 Å and all of U–U at 7.87 Å) lies 0.8 meV per U or V atom higher. An order that turns over less often, as with two layers up and two down, or unevenly, as with one spin in four, lies closer to parallel spins, at +0.4 meV per U or V atom with the full k-points, but isn't counted as the best other state. The gap depends on the order: in r²SCAN and on the same k-points, another state, with opposed spins and no net moment, has a gap that is 0.08 eV wider. The list leaves out further states, from +42 up."]}}